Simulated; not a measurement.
{"formula": "K2AgLaCl6", "space_group": "P2_1/c", "property": "spin–orbit splittings at the band edges", "method": {"name": "r²SCAN with spin–orbit coupling", "program": "dft", "known_error": "In our tests on 11 semiconductors with no atom heavier than tellurium, r²SCAN's split-off energies were typically 5% under the measured ones (in Carrier and Wei, arXiv:cond-mat/0403409), while its gaps are usually too narrow, and its spin splittings have had only one test against measurement (Sakano et al., arXiv:1205.3005)."}, "notes": ["The bands, and so the gap, were made self-consistent with spin–orbit coupling, with no atom moved.", "The crystal has an inversion, which with time reversal keeps every level twofold, so no band's spins are split.", "Coordinates of k are in the reciprocal axes of the conventional cell.", "The remaining notes are on the crystal's structure and ground state.", "r²SCAN+rVV10 puts Cu's and Ag's filled d levels too high, so such a compound's gap is typically 1 to 2 eV too narrow, and can close."], "values": {"r²SCAN_gap_without_the_coupling_eV": 3.97, "r²SCAN_gap_with_the_coupling_eV": 3.87, "valence_top_at": "zone-boundary point k = (0.5, 0, 0)", "conduction_bottom_at": "near k = (0.5, 0.33, 0)", "valence_spin_splitting_meV": 0, "valence_spin_splitting_coefficient_α_eV_Å": 0, "conduction_spin_splitting_meV": 0, "conduction_spin_splitting_coefficient_α_eV_Å": 0}, "structure": {"cell": {"a": 7.13, "b": 7.719, "c": 12.344, "beta": 122.95}, "sites": [["K", "4e", 0.2114, 0.0857, 0.7457], ["Ag", "2a", 0, 0, 0], ["La", "2d", 0.5, 0, 0.5], ["Cl", "4e", 0.1258, 0.1914, 0.443], ["Cl", "4e", 0.256, 0.6942, 0.4413], ["Cl", "4e", 0.3641, 0.0365, 0.2436]], "relaxed_in": "r²SCAN+rVV10", "starting_structure": "a calculated one from the Alexandria database"}, "ground_state": {"method": "r²SCAN+rVV10", "program": "dft", "energy_above_hull_meV_per_atom": 60, "magnetic_order": "none"}, "notes_on_the_results": {"notes": ["Without the coupling, neither edge is a threefold level that lies clear of the other bands, so no split-off energy is given."]}, "run_times": {"this_property": ["r²SCAN single point (20 atoms, 24 k-points): 18 s on 4 vCPUs (Intel Xeon).", "r²SCAN single point (20 atoms, 72 k-points): 14 s on 16 vCPUs (Intel Xeon).", "r²SCAN single point with band energies, 2 runs (20 atoms, 24 k-points): 26 s (bands at 55 k-points) and 27 s (bands at 63 k-points) on 16 vCPUs (Intel Xeon).", "r²SCAN+SOC single point with band energies (20 atoms, 24 k-points, with a search for the band edges over many further k-points): 47 s on 16 vCPUs (Intel Xeon).", "Together these used 32 vCPU-minutes."]}}